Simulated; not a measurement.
{"formula": "Ag3Ga3Sn", "space_group": "P6_3/mmc", "property": "plasma frequency and Fermi velocity", "method": {"name": "r²SCAN", "program": "The DFT code and BoltzTraP2 26.3.1", "known_error": "In our tests on 28 metals, its plasma frequencies missed the measured ones by 13% in the median and were mostly too high, most of all in the magnets Fe and FeSn, at 1.7 and 2.6 times the measured."}, "notes": ["BoltzTraP2 interpolated the bands from 1120 irreducible k-points. The sums over the Fermi surface are at 300 K, without spin–orbit coupling. The plasma frequency is Drude's, unscreened. All electrons are taken to have one mean free path λ, which isn't calculated. Correlations that make electrons heavier are left out.", "The remaining notes are on the crystal's structure and ground state.", "r²SCAN puts grey tin, the reference for Sn, about 0.1 eV per atom too far below white tin, the metal (against the real difference in Mehl et al., arXiv:2010.07168). So a metal's formation energy can be about 0.1 eV too high for each Sn atom, as our fit to measured intermetallics also finds, with a wide scatter. That changes its energy above the hull only where elemental Sn is a competing phase."], "values": {"plasma_frequency_eV": 6.09, "rms_fermi_velocity_1e5_m_per_s": 8.8, "resistivity_times_mean_free_path_1e-16_ohm_m2": 12.7, "lowest_plasma_frequency_eV": 5.66, "highest_plasma_frequency_eV": 6.87, "resistivity_times_mean_free_path_along_best_axis_1e-16_ohm_m2": 9.94, "resistivity_times_mean_free_path_along_worst_axis_1e-16_ohm_m2": 14.8}, "structure": {"cell": {"a": 8.121, "c": 4.828}, "sites": [["Ag", "6h", 0.5469, 0.0938, 0.25], ["Ga", "6h", 0.8876, 0.7752, 0.25], ["Sn", "2c", "1/3", "2/3", 0.25]], "relaxed_in": "r²SCAN", "starting_structure": "a calculated one from the Alexandria database"}, "ground_state": {"method": "r²SCAN", "program": "dft", "energy_above_hull_meV_per_atom": 120, "magnetic_order": "none"}, "notes_on_the_results": {"notes": ["The plasma frequency is 5.66 eV in the ab plane and 6.87 along c, with a root mean square of 6.09. On their own k-mesh, these sums have 0.36 states per eV and atom at the Fermi level.", "The resistivity times λ is 14.8 × 10⁻¹⁶ Ω m² in the ab plane and 9.94 along c, with a harmonic mean of 12.7."]}, "run_times": {"this_property": ["r²SCAN single point with band energies, 10 runs (14 atoms, 200 k-points): from 16 s (bands at 42 k-points) to 54 s (bands at 320 k-points) on 16 vCPUs, summing to 5.7 min.", "BoltzTraP2, band interpolation and Boltzmann transport, 5 runs (14 atoms, 7 bands): from 12 s (42 irreducible k-points) to 19 s (1,120 irreducible k-points) on 4 vCPUs (Intel Xeon), summing to 72 s.", "Together these used 96 vCPU-minutes."]}}